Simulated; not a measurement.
{"formula": "Sc13Al2", "space_group": "P-1", "property": "relaxed structure and formation energy", "method": {"name": "r²SCAN", "program": "dft", "known_error": "On alloys and other crystals with few anions or none in our tests, it missed measured formation enthalpies by 0.05 eV per atom and volumes by 1.5% on average. Its competing phases and elements may have used any of our builds. Put on one zero, their energies agreed within 0.13 meV per atom in nine of ten, but about one magnetic run in fifty ended in another state."}, "notes": ["A learned potential took the relaxation's first steps, and DFT finished it. No distortion of lower symmetry was looked for, except any that an order of spins or orbitals brings, so the crystal may be unstable against one.", "The hull is built from a list of measured and predicted phases of these elements, in the same method. Most of those were relaxed by a learned potential and then loosely by DFT, which in a few left the potential's cell as it was.", "In our tests the cohesive energies of 22 transition metals missed by 0.4 eV per atom on average, and a compound carries its elements' errors in proportion.", "The states at the Fermi level are averaged over about 0.1 eV.", "A label such as Sc1 counts that element's sites, in the structure's order.", "The formation energy is relative to hcp Sc (ferromagnetic in r²SCAN, unlike the real metal; the moments lower that metal by about 40 meV per Sc atom) and fcc Al.", "Our list of phases has no other structure of this formula, so none was compared."], "caution": "Some of these results are doubtful; see the notes after them.", "structure": {"cell": {"a": 6.118, "b": 7.866, "c": 8.382, "alpha": 63.87, "beta": 89.07, "gamma": 79.88}, "sites": [["Sc", "1a", 0, 0, 0], ["Sc", "2i", 0.0423, 0.5018, 0.7086], ["Sc", "2i", 0.24, 0.0014, 0.5743], ["Sc", "2i", 0.252, 0.206, 0.1569], ["Sc", "2i", 0.2783, 0.6493, 0.9673], ["Sc", "2i", 0.4358, 0.168, 0.8178], ["Sc", "2i", 0.4665, 0.4001, 0.3813], ["Al", "2i", 0.1579, 0.7777, 0.3594]], "relaxed_in": "r²SCAN", "before_relaxation": {"source": "a calculated one from the Alexandria database", "space_group": "P-1", "cell": {"a": 6.09, "b": 7.868, "c": 8.38, "alpha": 63.28, "beta": 89.04, "gamma": 79.67}, "sites": [["Sc", "1a", 0, 0, 0], ["Sc", "2i", 0.0386, 0.5009, 0.7135], ["Sc", "2i", 0.2427, 0.0044, 0.5705], ["Sc", "2i", 0.2564, 0.2075, 0.1535], ["Sc", "2i", 0.277, 0.651, 0.9635], ["Sc", "2i", 0.4368, 0.17, 0.8149], ["Sc", "2i", 0.4678, 0.4017, 0.3778], ["Al", "2i", 0.155, 0.7768, 0.3627]]}}, "values": {"formation_energy_eV_per_atom": -0.041, "energy_above_hull_meV_per_atom": 117, "cohesive_energy_eV_per_atom": 4.01, "band_gap_eV": 0.0, "states_at_fermi_level_per_eV_per_atom": 0.98, "unenhanced_sommerfeld_coefficient_mJ_per_K2_per_mol_of_atoms": 2.32, "density_g_per_cm3": 2.98, "volume_Å3_per_atom": 23.71, "magnetic_order": "ferrimagnetic", "kind_of_order_is_decided_in_this_method": false, "net_moment_μB_per_formula_unit": 0.68, "dimensions_of_bonding": 3, "is_polar": false, "nearest_neighbours_Å": {"Sc–Al": 2.82, "Sc–Sc": 3.03}, "neighbours": {"Sc1": "2 Al at 2.82 Å and 10 Sc at 3.09 to 3.67 Å", "Sc2 and Sc7": "2 Al at 2.88 to 3.16 Å and 10 Sc at 3.04 to 3.67 Å", "Sc3": "2 Al at 2.93 and 3.12 Å and 9 Sc at 3.15 to 3.67 Å", "Sc4": "11 Sc at 3.09 to 3.55 Å and 1 Al at 3.19 Å", "Sc5": "11 Sc at 3.10 to 3.43 Å", "Sc6": "1 Al at 2.87 Å and 10 Sc at 3.03 to 3.58 Å", "Al": "9 Sc at 2.82 to 3.19 Å"}, "lowest_mixture_of_other_formulas": [{"formula": "Sc3Al", "space_group": "P6_3/mmc", "share_of_atoms": 0.533, "formation_energy_eV_per_atom": -0.295, "structure_is_from": "the Materials Project"}, {"formula": "Sc", "share_of_atoms": 0.467}], "energy_above_that_mixture_meV_per_atom": 117}, "notes_on_the_results": {"notes": ["The magnetic order is undecided, since the lowest states are too close to rank with confidence. DFT often gives a metal weak moments that the real one lacks, so this one's may not be real."]}, "run_times": {"relaxation_and_ground_state": ["The learned potential PET-MAD, first guess at the structure, which DFT may not use (15 atoms): 16 s on 4 vCPUs (AMD EPYC).", "r²SCAN single point, 53 runs: from 9 s (15 atoms, 96 k-points, light settings) to 3.0 min (30 atoms, 48 k-points, spin-polarised, light settings) on 16 vCPUs, summing to 64 min.", "r²SCAN relaxation, 4 runs (spin-polarised): from 3.1 min (15 atoms, 120 k-points, 7 steps) to 7.3 min (15 atoms, 288 k-points, 4 steps) on 16 vCPUs, summing to 18 min.", "r²SCAN single point with band energies (15 atoms, 288 k-points, bands at 357 k-points, spin-polarised): 4.3 min on 16 vCPUs (AMD EPYC).", "Together these used 23 vCPU-hours."]}}